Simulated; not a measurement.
{"material": "amorphous Mg₀.₆Hf₀.₄O₁.₄ on monolayer WS₂", "family": "amorphous insulators on monolayer channels", "design": {"channel": "WS2", "host": "Mg", "guest": "Hf", "share": 0.4, "nitrogen": 0}, "what": "one periodic stack of amorphous Mg₀.₆Hf₀.₄O₁.₄ and monolayer WS₂, with two interfaces", "formula": "Hf21Mg31W12H8O77S24", "method": "A stack is periodic, with one perfect trigonal prismatic sheet of 12 formula units between the two faces of a film of the insulator. The film was melted and quenched alone by the learned potential PET-MAD, with every mass set to 25 u, and four hydrogens on each face, which extra anions balance (two H₂O in an oxide). Restraints kept it within 21 Å, the anions apart, and each hydrogen on an anion near its face. That potential, with D3's dispersion, laid the sheet on the film and set the stack's height. Then r²SCAN+rVV10 relaxed its atoms for up to about eight steps at Γ, and r²SCAN at one other k-point lined up the sheet and the film's middle by the potentials at their atoms. The insulator's edges are medians over 6 cells of the glass alone, which PET-MAD quenched and r²SCAN relaxed. They are from PBE0 with 1/ε∞ of exact exchange, in one snapshot of PET-MAD's zero-point and 300 K vibrations. The sheet is cut from the 2H crystal, as r²SCAN+rVV10 relaxes that. Its edges are the free sheet's in HSE06, each moved as spin–orbit coupling moves r²SCAN's. The code is our DFT code, but for the crystal, the spin–orbit shifts and the glass's ε∞, which are VASP's.", "check_against_measurements": {"summary": "This method failed its check, against 20 barriers for holes by photoemission on MoS₂ and WS₂ of one or more layers. A change of insulator was 1.31 eV off (root mean square), where 0.5 was allowed and predicting no change gives 1.28. The values were 1.0 eV off, and the worst, one each of TiO₂ and ZnO, 2.5 eV. Three changes of channel on silica were 0.95 eV off, against 0.57. Six conduction edges by internal photoemission were from 0.4 eV too low to 1.4 eV too high. These figures are from before hydrogen was tethered to the anions in the melt. The channel's gap, which the barrier for electrons subtracts, is unchecked, as are the density, the permittivity and the bonds.", "properties": {}}, "caveats": ["The barriers rest on the dipoles of the film's faces, which the potential and the assumed amount of hydrogen set, and the standard errors leave that out. The potential feels no long-range field, and nothing keeps a film unpolarised. So a stack's barriers are for the film's middle, between faces whose own can differ by 2 eV. An insulator that is grown on a sheet may meet it quite differently, and its screening of the sheet's gap isn't included.", "A stack has a gap if r²SCAN gives it over 0.3 eV at its one k-point. The others are averaged in, and the mean is unsound if they are the majority.", "By our own rule, a cell is partly crystallised if its cations' strongest Bragg peak is over half a perfect crystal's. Glassy ones have 0.15 to 0.4 of it, and some lie between.", "The hybrid's gaps of these glasses can miss those of real films by about 2 eV either way. Silica's is 9.9 eV against a measured 8.9 (Afanas'ev and Stesmans, 2000).", "The quick quench leaves defects in some films, such as molecules of water, or silicon with under four anions."], "this_stack": {"electron_barrier_ev": 2.449, "hole_barrier_ev": 1.673, "r2scan_gap_at_one_k_point_ev": 1.946}, "mean_of_all_stacks": {"electron_barrier_ev": 2.635, "hole_barrier_ev": 1.485, "percent_with_a_gap": 100.0}, "partly_crystallised": false, "strongest_bragg_peak_of_the_cations": 0.209, "closest_pair_across_without_hydrogen": {"atoms": "S–O", "angstrom": 2.89}, "hydrogens_on_no_anion": 0, "oxygens_with_two_or_more_hydrogens": 0, "quench_ps": 14.4, "structure_from_learned_potential": {"lattice_angstrom": [[10.97, 0.0, 0.0], [-5.485, 9.5, 0.0], [0.0, 0.0, 23.585]], "sites_fractional": [["W", 0.1768, 0.6463, 0.0656], ["S", 0.8444, 0.3132, 0.9981], ["S", 0.8435, 0.3131, 0.1306], ["W", 0.3443, 0.9803, 0.0637], ["S", 0.0119, 0.6453, 0.9978], ["S", 0.0102, 0.648, 0.1306], ["W", 0.1775, 0.1466, 0.0631], ["S", 0.8433, 0.814, 0.9966], ["S", 0.844, 0.8125, 0.1295], ["W", 0.3447, 0.4794, 0.0646], ["S", 0.0071, 0.1453, 0.9983], ["S", 0.0107, 0.1446, 0.1292], ["W", 0.511, 0.8121, 0.0641], ["S", 0.1771, 0.481, 0.9995], ["S", 0.1776, 0.478, 0.1312], ["W", 0.511, 0.3118, 0.0643], ["S", 0.1777, 0.9797, 0.9968], ["S", 0.1758, 0.9801, 0.1284], ["W", 0.6776, 0.6461, 0.0631], ["S", 0.3461, 0.314, 0.9984], ["S", 0.3442, 0.3121, 0.1298], ["W", 0.8419, 0.9783, 0.064], ["S", 0.5091, 0.645, 0.9974], ["S", 0.5135, 0.6464, 0.1296], ["W", 0.6771, 0.1462, 0.0644], ["S", 0.3428, 0.8113, 0.9985], ["S", 0.3461, 0.8147, 0.1301], ["W", 0.845, 0.4801, 0.0644], ["S", 0.5112, 0.1457, 0.9977], ["S", 0.5099, 0.1455, 0.1305], ["W", 0.0101, 0.8123, 0.0627], ["S", 0.6772, 0.4776, 0.9984], ["S", 0.6774, 0.4804, 0.1301], ["W", 0.0098, 0.3128, 0.0647], ["S", 0.6754, 0.9789, 0.9981], ["S", 0.6767, 0.9791, 0.1304], ["Hf", 0.288, 0.2454, 0.5732], ["O", 0.058, 0.4621, 0.4042], ["Mg", 0.8985, 0.6138, 0.8441], ["O", 0.5668, 0.5955, 0.5164], ["Mg", 0.9518, 0.9542, 0.6213], ["Mg", 0.4592, 0.9204, 0.3723], ["Mg", 0.9772, 0.1146, 0.759], ["Hf", 0.899, 0.435, 0.4587], ["O", 0.97, 0.6776, 0.3272], ["O", 0.276, 0.763, 0.3418], ["O", 0.4414, 0.6958, 0.5956], ["O", 0.1524, 0.3478, 0.5462], ["Mg", 0.4141, 0.1611, 0.8022], ["O", 0.8296, 0.8104, 0.4123], ["O", 0.9161, 0.2507, 0.4782], ["O", 0.7584, 0.2535, 0.6043], ["O", 0.9875, 0.0656, 0.4517], ["O", 0.1667, 0.321, 0.8996], ["O", 0.4742, 0.2732, 0.5573], ["Hf", 0.1524, 0.8491, 0.3245], ["O", 0.3515, 0.4492, 0.7482], ["O", 0.8492, 0.0705, 0.3561], ["Hf", 0.6497, 0.977, 0.8137], ["O", 0.3406, 0.5148, 0.3329], ["O", 0.937, 0.6356, 0.4731], ["O", 0.6598, 0.8072, 0.8408], ["O", 0.9775, 0.8934, 0.6976], ["O", 0.5895, 0.9791, 0.6588], ["O", 0.6413, 0.1071, 0.3789], ["Mg", 0.1227, 0.6708, 0.6686], ["O", 0.0606, 0.4591, 0.2728], ["O", 0.3825, 0.6496, 0.2372], ["O", 0.4095, 0.9844, 0.4429], ["Mg", 0.2107, 0.3969, 0.6847], ["O", 0.1694, 0.0855, 0.6237], ["O", 0.1135, 0.6133, 0.7509], ["O", 0.5071, 0.7594, 0.3945], ["Mg", 0.9276, 0.2739, 0.5644], ["Hf", 0.6292, 0.7328, 0.4479], ["Mg", 0.2745, 0.1668, 0.3007], ["O", 0.7839, 0.4286, 0.3779], ["Mg", 0.6923, 0.3422, 0.7833], ["Mg", 0.9713, 0.499, 0.3339], ["O", 0.4167, 0.1682, 0.7058], ["Mg", 0.4924, 0.0348, 0.7186], ["Mg", 0.9735, 0.1894, 0.8786], ["O", 0.5778, 0.1303, 0.7958], ["Mg", 0.7842, 0.6294, 0.361], ["O", 0.4719, 0.28, 0.4272], ["O", 0.2905, 0.1839, 0.8536], ["Mg", 0.2717, 0.7984, 0.7682], ["Hf", 0.2938, 0.0829, 0.4338], ["O", 0.7959, 0.6233, 0.7759], ["Mg", 0.7571, 0.4175, 0.6409], ["Mg", 0.1281, 0.989, 0.8435], ["O", 0.6274, 0.6938, 0.7333], ["Mg", 0.5998, 0.1925, 0.5515], ["Mg", 0.4608, 0.3709, 0.7068], ["O", 0.283, 0.676, 0.4856], ["O", 0.4685, 0.3331, 0.3165], ["O", 0.9289, 0.6292, 0.6495], ["Hf", 0.8025, 0.6931, 0.6991], ["O", 0.2003, 0.2627, 0.2485], ["Hf", 0.3207, 0.8647, 0.5096], ["O", 0.7196, 0.7823, 0.6329], ["O", 0.7047, 0.3132, 0.4862], ["Hf", 0.2318, 0.464, 0.2607], ["Hf", 0.9405, 0.653, 0.5603], ["O", 0.238, 0.2006, 0.4916], ["Mg", 0.2718, 0.6072, 0.4022], ["Mg", 0.3957, 0.852, 0.6263], ["Mg", 0.7696, 0.0871, 0.4332], ["O", 0.1095, 0.9177, 0.3996], ["O", 0.6048, 0.5531, 0.4084], ["Mg", 0.3649, 0.81, 0.2525], ["O", 0.2812, 0.8727, 0.6866], ["O", 0.4112, 0.5192, 0.8557], ["O", 0.2454, 0.9612, 0.7846], ["O", 0.3698, 0.4132, 0.629], ["Hf", 0.9801, 0.4107, 0.7604], ["O", 0.173, 0.5301, 0.6446], ["Mg", 0.8448, 0.8362, 0.8706], ["Hf", 0.411, 0.409, 0.3836], ["O", 0.0555, 0.3049, 0.8067], ["Hf", 0.2201, 0.5628, 0.5635], ["Hf", 0.5637, 0.5953, 0.6009], ["O", 0.6941, 0.9193, 0.4919], ["O", 0.6894, 0.6923, 0.303], ["O", 0.9647, 0.0288, 0.8395], ["O", 0.4754, 0.8616, 0.7659], ["O", 0.3561, 0.0625, 0.3467], ["O", 0.4888, 0.9798, 0.5583], ["O", 0.1963, 0.2035, 0.3807], ["O", 0.87, 0.0673, 0.5885], ["Hf", 0.1202, 0.2833, 0.459], ["O", 0.0002, 0.4894, 0.5427], ["Hf", 0.724, 0.0912, 0.2969], ["O", 0.7692, 0.0258, 0.7459], ["Mg", 0.8833, 0.9798, 0.5186], ["O", 0.6382, 0.5031, 0.6655], ["O", 0.1991, 0.7438, 0.5825], ["Mg", 0.6211, 0.8498, 0.7032], ["Hf", 0.9846, 0.0043, 0.3689], ["Hf", 0.2541, 0.3257, 0.8176], ["O", 0.7174, 0.605, 0.8772], ["O", 0.3025, 0.4559, 0.4411], ["O", 0.5366, 0.3822, 0.789], ["O", 0.9996, 0.272, 0.6998], ["Hf", 0.5906, 0.591, 0.8058], ["O", 0.0034, 0.8019, 0.8697], ["O", 0.177, 0.1664, 0.7479], ["Mg", 0.6007, 0.4198, 0.4961], ["O", 0.6736, 0.237, 0.2825], ["O", 0.9325, 0.8372, 0.5475], ["O", 0.5497, 0.9071, 0.2899], ["O", 0.8742, 0.147, 0.2379], ["O", 0.8701, 0.4261, 0.8256], ["Hf", 0.5927, 0.2604, 0.3543], ["Mg", 0.5182, 0.7089, 0.3082], ["O", 0.7714, 0.1296, 0.8755], ["O", 0.1935, 0.9405, 0.5012], ["O", 0.7399, 0.5262, 0.5652], ["Mg", 0.6529, 0.9477, 0.5792], ["Mg", 0.7948, 0.1701, 0.6737], ["O", 0.2334, 0.8747, 0.243], ["Hf", 0.2058, 0.0231, 0.7056], ["Mg", 0.9968, 0.8347, 0.4659], ["O", 0.0813, 0.9897, 0.2989], ["O", 0.7954, 0.342, 0.7152], ["H", 0.7197, 0.6924, 0.2648], ["H", 0.2013, 0.9054, 0.211], ["H", 0.9123, 0.2432, 0.2256], ["H", 0.1026, 0.1931, 0.241], ["H", 0.7587, 0.2106, 0.8748], ["H", 0.2165, 0.292, 0.9248], ["H", 0.4063, 0.5398, 0.8949], ["H", 0.6743, 0.5629, 0.913]]}, "structure_after_r2scan": {"lattice_angstrom": [[10.97, 0.0, 0.0], [-5.485, 9.5, 0.0], [0.0, 0.0, 23.585]], "sites_fractional": [["W", 0.1826, 0.6343, 0.0674], ["S", 0.8501, 0.3003, 0.0001], ["S", 0.8489, 0.3006, 0.1334], ["W", 0.35, 0.968, 0.0647], ["S", 0.017, 0.6328, 0.9993], ["S", 0.0158, 0.6354, 0.1333], ["W", 0.1825, 0.135, 0.0645], ["S", 0.8484, 0.8004, 0.9991], ["S", 0.8497, 0.7985, 0.1328], ["W", 0.3508, 0.4672, 0.0668], ["S", 0.0102, 0.1309, 0.0003], ["S", 0.0168, 0.132, 0.1326], ["W", 0.5164, 0.7998, 0.0667], ["S", 0.1826, 0.4681, 0.0014], ["S", 0.1834, 0.4662, 0.1337], ["W", 0.5168, 0.2995, 0.0661], ["S", 0.182, 0.967, 0.9979], ["S", 0.1818, 0.969, 0.1294], ["W", 0.683, 0.6331, 0.066], ["S", 0.3525, 0.3027, 0.9995], ["S", 0.3499, 0.2986, 0.1323], ["W", 0.8477, 0.965, 0.0671], ["S", 0.5158, 0.6333, 0.9996], ["S", 0.5185, 0.6338, 0.1329], ["W", 0.6829, 0.1333, 0.0667], ["S", 0.349, 0.7986, 0.9997], ["S", 0.3511, 0.8039, 0.1321], ["W", 0.851, 0.4674, 0.0667], ["S", 0.5182, 0.1343, 0.999], ["S", 0.5151, 0.1326, 0.1328], ["W", 0.0153, 0.7994, 0.0648], ["S", 0.684, 0.4656, 0.0002], ["S", 0.6829, 0.4665, 0.133], ["W", 0.0152, 0.2995, 0.0672], ["S", 0.682, 0.9659, 0.0003], ["S", 0.6821, 0.9663, 0.1338], ["Hf", 0.2921, 0.2484, 0.5748], ["O", 0.0417, 0.4794, 0.396], ["Mg", 0.8872, 0.6064, 0.8463], ["O", 0.5681, 0.5943, 0.5122], ["Mg", 0.9502, 0.9581, 0.6216], ["Mg", 0.4549, 0.9316, 0.3712], ["Mg", 0.9768, 0.1071, 0.7544], ["Hf", 0.9011, 0.4465, 0.4562], ["O", 0.9574, 0.6776, 0.3194], ["O", 0.2744, 0.7727, 0.339], ["O", 0.4541, 0.7054, 0.5912], ["O", 0.1547, 0.3491, 0.5474], ["Mg", 0.4105, 0.1574, 0.8014], ["O", 0.8269, 0.8136, 0.4131], ["O", 0.9246, 0.256, 0.4755], ["O", 0.7615, 0.2596, 0.6037], ["O", 0.0028, 0.057, 0.4562], ["O", 0.1564, 0.2973, 0.9022], ["O", 0.4786, 0.2749, 0.5601], ["Hf", 0.1396, 0.8461, 0.3229], ["O", 0.3561, 0.4502, 0.751], ["O", 0.8497, 0.0815, 0.3633], ["Hf", 0.6449, 0.9724, 0.8106], ["O", 0.3355, 0.5257, 0.3318], ["O", 0.9417, 0.6456, 0.4743], ["O", 0.6499, 0.8012, 0.838], ["O", 0.9745, 0.9026, 0.6993], ["O", 0.5865, 0.9784, 0.6567], ["O", 0.636, 0.1188, 0.3786], ["Mg", 0.121, 0.6696, 0.667], ["O", 0.0565, 0.4666, 0.2675], ["O", 0.3834, 0.6616, 0.2361], ["O", 0.4093, 0.9929, 0.4429], ["Mg", 0.22, 0.4106, 0.6845], ["O", 0.1697, 0.0868, 0.6238], ["O", 0.1127, 0.6071, 0.7486], ["O", 0.5068, 0.7766, 0.3938], ["Mg", 0.9258, 0.2773, 0.5621], ["Hf", 0.624, 0.7391, 0.4458], ["Mg", 0.2694, 0.1693, 0.3003], ["O", 0.7703, 0.4467, 0.3821], ["Mg", 0.6886, 0.3315, 0.7833], ["Mg", 0.9392, 0.4883, 0.3253], ["O", 0.4148, 0.1661, 0.7055], ["Mg", 0.4915, 0.0342, 0.7164], ["Mg", 0.965, 0.1769, 0.8748], ["O", 0.5729, 0.1239, 0.7954], ["Mg", 0.7786, 0.6414, 0.3574], ["O", 0.4749, 0.2947, 0.4263], ["O", 0.2882, 0.1778, 0.8546], ["Mg", 0.2682, 0.7958, 0.7667], ["Hf", 0.2936, 0.0897, 0.4325], ["O", 0.7978, 0.6501, 0.7805], ["Mg", 0.7589, 0.4199, 0.6412], ["Mg", 0.1248, 0.9804, 0.8445], ["O", 0.6171, 0.6879, 0.7302], ["Mg", 0.6006, 0.1908, 0.5526], ["Mg", 0.4635, 0.3702, 0.7059], ["O", 0.2772, 0.6817, 0.4829], ["O", 0.4623, 0.3396, 0.3145], ["O", 0.929, 0.6339, 0.6503], ["Hf", 0.8012, 0.6976, 0.7], ["O", 0.1975, 0.2725, 0.2498], ["Hf", 0.3163, 0.8705, 0.5087], ["O", 0.7227, 0.782, 0.6322], ["O", 0.7074, 0.3073, 0.4855], ["Hf", 0.2309, 0.4756, 0.2591], ["Hf", 0.9412, 0.6594, 0.5606], ["O", 0.2561, 0.2164, 0.4922], ["Mg", 0.2575, 0.612, 0.3986], ["Mg", 0.3909, 0.8488, 0.6248], ["Mg", 0.7536, 0.1006, 0.4374], ["O", 0.1097, 0.9167, 0.3982], ["O", 0.5908, 0.5732, 0.3958], ["Mg", 0.3662, 0.8218, 0.2554], ["O", 0.2767, 0.8713, 0.6854], ["O", 0.4005, 0.5092, 0.8572], ["O", 0.24, 0.9567, 0.7842], ["O", 0.3762, 0.4179, 0.6293], ["Hf", 0.9774, 0.4066, 0.7599], ["O", 0.189, 0.5445, 0.6416], ["Mg", 0.8373, 0.8227, 0.8576], ["Hf", 0.4009, 0.4142, 0.3816], ["O", 0.0519, 0.3011, 0.8072], ["Hf", 0.2179, 0.5645, 0.559], ["Hf", 0.5714, 0.5955, 0.5984], ["O", 0.6925, 0.926, 0.4912], ["O", 0.7089, 0.7353, 0.3007], ["O", 0.962, 0.0206, 0.8347], ["O", 0.4721, 0.8587, 0.7627], ["O", 0.3614, 0.0756, 0.3467], ["O", 0.4844, 0.9796, 0.5573], ["O", 0.1929, 0.2041, 0.3815], ["O", 0.8642, 0.0687, 0.5891], ["Hf", 0.1228, 0.2773, 0.461], ["O", 0.0018, 0.4915, 0.5409], ["Hf", 0.7315, 0.1054, 0.3015], ["O", 0.7675, 0.0243, 0.7436], ["Mg", 0.8791, 0.9824, 0.519], ["O", 0.6423, 0.5052, 0.6661], ["O", 0.1936, 0.7461, 0.5803], ["Mg", 0.6148, 0.8459, 0.7003], ["Hf", 0.9783, 0.0042, 0.3707], ["Hf", 0.2471, 0.3161, 0.8178], ["O", 0.703, 0.597, 0.8769], ["O", 0.2864, 0.4586, 0.438], ["O", 0.5408, 0.3815, 0.7875], ["O", 0.0054, 0.2775, 0.6986], ["Hf", 0.5758, 0.5852, 0.8033], ["O", 0.9979, 0.7949, 0.8734], ["O", 0.1807, 0.1678, 0.7483], ["Mg", 0.6002, 0.4137, 0.4968], ["O", 0.712, 0.2738, 0.2888], ["O", 0.9315, 0.8405, 0.5492], ["O", 0.5543, 0.9262, 0.2891], ["O", 0.8866, 0.1635, 0.2434], ["O", 0.8663, 0.4243, 0.8252], ["Hf", 0.5891, 0.2724, 0.354], ["Mg", 0.5232, 0.723, 0.3094], ["O", 0.7645, 0.1198, 0.8752], ["O", 0.1948, 0.9529, 0.501], ["O", 0.7387, 0.5311, 0.565], ["Mg", 0.6406, 0.933, 0.5776], ["Mg", 0.7967, 0.1676, 0.67], ["O", 0.24, 0.8925, 0.2437], ["Hf", 0.204, 0.0213, 0.7049], ["Mg", 0.9989, 0.8465, 0.4671], ["O", 0.0747, 0.9927, 0.2997], ["O", 0.7939, 0.3386, 0.7149], ["H", 0.7546, 0.7585, 0.2643], ["H", 0.2048, 0.9209, 0.212], ["H", 0.9336, 0.266, 0.2404], ["H", 0.0971, 0.2052, 0.2452], ["H", 0.7516, 0.2007, 0.8758], ["H", 0.2028, 0.2541, 0.9215], ["H", 0.3982, 0.5205, 0.8975], ["H", 0.6571, 0.563, 0.9128]]}, "definitions": "The barrier for holes is the channel's valence edge less the insulator's, and that for electrons is the insulator's conduction edge less the channel's. By our own rule, the glass's valence edge passes over one filled level for every 20 anions, which in oxides usually puts it 0.2 to 0.7 eV under the highest, and with nitrogen can put it further. Its conduction edge passes over up to as many empty levels that are spread over fewer than ten atoms.", "run_times": ["r²SCAN and HSE06 on the channel in our DFT code, 2 runs (3 to 12 atoms): 22 to 28 s each on 16 vCPUs (AMD EPYC, Intel Xeon).", "melt, quench and vibrations of the glass with PET-MAD, 6 runs (113 atoms): 3,678 to 3,972 s each on 4 vCPUs (AMD EPYC).", "r²SCAN relaxation of the glass in our DFT code, 6 runs (113 atoms): 161 to 482 s each on 16 vCPUs (AMD EPYC, Intel Xeon).", "levels of the glass in our DFT code, once with HSE06 and twice with dielectric-dependent PBE0, 6 runs (113 atoms): 420 to 601 s each on 16 vCPUs (AMD EPYC).", "melt and quench of the film with PET-MAD, 16 runs (137 atoms): 1,039 to 3,076 s each on 4 vCPUs (AMD EPYC, Intel Xeon).", "relaxation of the sheet on the film with PET-MAD and D3, 16 runs (173 atoms): 368 to 714 s each on 4 vCPUs (AMD EPYC).", "r²SCAN+rVV10 relaxation of the stack in our DFT code, 16 runs (173 atoms): 63 to 278 s each on 16 vCPUs (AMD EPYC, Intel Xeon)."]}